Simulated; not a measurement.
{"property": "capture of carriers at a defect's level", "host": "silicon", "formula": "Si", "space_group": "Fd-3m", "defect": "Ga on a site of Si next to Ga on a site of Si", "symbol": "Ga_Si–Ga_Si", "level": "(0/-1)", "series": ["Capture at the levels of Ga_Si–Ga_Si in silicon", "Capture at the (0/-1) level of Ga_Si in silicon, alone and with a neighbouring defect"], "method": "Every value is calculated by DFT, and not measured, in our plane-wave PAW DFT code. Each is under its method's name: the screened hybrid HSE06; DD-r²SCAN, which is r²SCAN with a share of 1/ε∞ = 0.089 of unscreened exact exchange; the middle-range hybrid HISS; or plain r²SCAN, whose gap is too narrow. The cell has 216 sites, on r²SCAN's lattice, with a shifted 2×2×2 k-mesh and smooth cutoffs centred on 300 eV (HSE06 and HISS) and 360 eV (DD-r²SCAN and r²SCAN). Each charge's start came from a search of many sites, shapes and spins in r²SCAN and HSE06, on an earlier build. HSE06 relaxed those starts. To find two states that a downhill path joins, one charge's structure is then given the other charge and relaxed. Each method relaxed both states at those spins, and followed each along the line through the minima, with closed shells kept unpolarised. Lower electronic states were searched for at both minima's structures, and not at the other points. The points take a looser SCF tolerance than the default, which moved a test's energy by under 0.2 meV. Where the carrier leaves its orbital on the defect, the difference of the two curves is extended as a straight line. Levels have Kumagai and Oba's correction (Phys. Rev. B 89, 195205), and count from that method's own band edges. Cross-sections follow Alkauskas, Yan and Van de Walle (Phys. Rev. B 90, 075202), on each method's anharmonic curves. All take HSE06's electron–phonon coupling with the bands within 26 meV of the edge, uncorrected for the cell's charge, and a point charge's Sommerfeld factor at HSE06's harmonic mean mass. That analysis is by our own code. There is no spin–orbit coupling, dispersion term, vibrational entropy or narrowing of the gap by vibrations.", "lab_check": {"result": "This kind missed most of the marks that were set before it was compared with measurements. Only its levels passed. The figures are HSE06's, mostly for Si, Ge and GaN, and no gate oxide or silicon nitride was checked.", "levels": "Passed in HSE06 and DD-r²SCAN, and missed in the other two. 55 of 57 were found, and missed by 0.13 eV on average (10% of the gap), and by up to 0.67. DD-r²SCAN's missed by 0.13, HISS's by 0.18 and r²SCAN's by 0.28. Differences within a host missed by 0.14 eV, which is 90% of their mean size, though those over 0.2 eV had the right sign in 93% of pairs. The only three in oxides (Ga₂O₃ and ZnO) were all about 0.4 eV too shallow (34 to 71% of their depth). HSE06's gaps of GaN and AlN are 8% too narrow, and the other hybrids' 5 to 16% too wide. Oxides' gaps may be further off.", "relaxation_energies": "Missed. 20 were too large by 0.17 eV on average (53% of the measured mean), as an offset and not a factor, and the other hybrids' were larger still. In GaN about 0.07 eV of that comes from how the measured ones are defined. Changes within a host were good to 28%, and those over 0.1 eV had the right sign in 96% of pairs. Ten phonon energies were 37% too low, largely as they leave out the ions beyond the cell.", "light": "Missed. All 16 energies were too low, by 0.45 eV on average (17%; DD-r²SCAN's missed by 12% and HISS's by 11%) and by up to 1.3 in ZnO, though changes over 0.2 eV within a host all had the right sign. Ten widths in GaN were within 11% on average, but their order was unreliable.", "cross_sections": "Missed badly. 30 of 44 got a value. The 16 that release under three times their relaxation energy were off by a median factor of 10, and by up to 10⁵. The other 14 were off by a median factor of about 6,000, and by up to 10¹⁰ or more, nearly all too low, as were all 7 at attractive centres.", "barriers": "Missed. The cross-sections' own had a value for only 11, which missed by 0.02 eV on average, or as much as their size. Of the 16 classical barriers on the curves, 8 were under 0.1 eV, and the rest were 0.12 to 2.3 eV. So a high barrier or a small cross-section here doesn't show that the real capture is slow."}, "known_error": "A random sample, of 69 levels of 25 defects, was repeated in HSE06 in a cell about twice as large, at one k-point. In gaps over 2 eV the levels moved by 0.3% of the gap on average, the relaxation energies by 1.5% of their mean and the barriers by 5% of theirs. In narrower gaps those were 1.3%, 7% and 27%, the last mostly in a few cases. Cross-sections typically moved under twofold, but at worst by over 10⁵ (in Ge). By the later, fuller set of those repeats, about one in nine distances between the minima, and one in seven Huang–Rhys factors, moved by 10% or more. Searching 26 crossings in all coordinates changed their barriers by about 20% of their mean, and lowered 5 by over 0.1 eV. In a small cell, VASP's HSE06 repeated 172 sums of the two relaxation energies to 0.3% of their mean in the wider gaps, and to 0.5% in the narrower. In one more it ended in another electronic state, and was 55% higher. A barrier that rests on an extended curve is rough. Searching 61 defects again, with three times the random moves, found a lower state at 7 of their 183 stable charges (4%).", "definitions": "Q is the mass-weighted distance along the straight line from the higher charge's minimum (x = 0) to the lower's (x = 1). A charge's relaxation energy is its energy at the other's structure above its own minimum. Its phonon energy is from the cell's curvature along Q about that minimum, and its Huang–Rhys factor counts the phonons in its relaxation. A barrier on the curves is the least classical energy at which the two states meet, with the carrier at its band's edge. Tunnelling or a crossing off the line can make a real activation energy far lower, and a repulsive centre's field adds to it. Marcus's is (released − λ)²/4λ, for the mean relaxation energy λ, where the two are within twofold. A capture is inverted if it releases more than the final charge's relaxation energy. Light's energies are vertical ones, between the level and that band's edge. They're given where they lie in the gap and both charges keep the carrier on the defect, and don't show that it glows. A width is at half height, for a Gaussian. It takes one vibration along the line for all those in the cell, and so is narrower than they would give wherever soft and stiff ones both take part. A cross-section is for direct capture by many phonons alone, into one final structure, and is the coefficient over √(3kT/m), with the density-of-states mass. It leaves out capture through excited or hydrogen-like states, other vibrations, Auger capture and light, so a real one can be far larger. The carrier is taken to be in its band, though many oxides trap holes by themselves. A host's atom between the sites, with an empty site beside it, has sometimes just swung aside by about 1 Å, with its bonds whole. A small v is a vacancy.", "notes_with_values_in_HSE06_unless_they_name_another_method": ["Some of these results are doubtful; see the notes after them."], "band_gap_eV": {"HSE06": 1.14, "DD-r²SCAN": 1.15, "HISS": 1.42, "r²SCAN": 0.77}, "level_above_valence_band_eV": {"HSE06": 0.55, "DD-r²SCAN": 0.45, "HISS": 0.71, "r²SCAN": 0.27}, "distance_between_the_minima_u½Å": {"HSE06": 2.78, "DD-r²SCAN": 2.63, "HISS": 3.08, "r²SCAN": 2.1}, "longest_move_of_an_atom_Å": {"HSE06": 0.23, "DD-r²SCAN": 0.21, "HISS": 0.25, "r²SCAN": 0.16}, "states": [{"charge": 0, "net_spin_μB": 0, "structure_in_HSE06": "One Ga lies 0.35 Å from a 4-fold site of Si, with 3 Si at 2.37 Å and 1 Ga at 3.05 Å. One Ga lies 0.35 Å from a 4-fold site of Si, with 3 Si at 2.37 Å and 1 Ga at 3.05 Å. Those two atoms are 3.05 Å apart.", "relaxation_energy_eV": {"HSE06": 0.24, "DD-r²SCAN": 0.19, "HISS": 0.32, "r²SCAN": 0.13}, "phonon_energy_meV": {"HSE06": 16, "DD-r²SCAN": 15, "HISS": 17, "r²SCAN": 15}, "Huang_Rhys_factor": {"HSE06": 15.0, "DD-r²SCAN": 13.0, "HISS": 19.0, "r²SCAN": 8.4}}, {"charge": -1, "net_spin_μB": 1, "structure_in_HSE06": "One Ga lies on a 4-fold site of Si, with 3 Si at 2.38 Å and 1 Ga at 2.60 Å. One Ga lies on a 4-fold site of Si, with 3 Si at 2.38 Å and 1 Ga at 2.60 Å. Those two atoms are 2.60 Å apart.", "relaxation_energy_eV": {"HSE06": 0.34, "DD-r²SCAN": 0.32, "HISS": 0.41, "r²SCAN": 0.23}, "phonon_energy_meV": {"HSE06": 23, "DD-r²SCAN": 23, "HISS": 23, "r²SCAN": 23}, "Huang_Rhys_factor": {"HSE06": 15.0, "DD-r²SCAN": 14.0, "HISS": 18.0, "r²SCAN": 9.7}}], "electron_capture": {"reaction": "Ga_Si–Ga_Si(0) + e⁻ → Ga_Si–Ga_Si(-1)", "centre": "neutral", "energy_released_eV": {"HSE06": 0.59, "DD-r²SCAN": 0.7, "HISS": 0.71, "r²SCAN": 0.5}, "barrier_rests_on_an_extended_curve_in": "HSE06, DD-r²SCAN, HISS and r²SCAN", "barrier_on_the_curves_eV": {"HSE06": 0.04, "DD-r²SCAN": 0.09, "HISS": 0.06, "r²SCAN": 0.06}, "Marcus's_barrier_eV": {"HSE06": 0.08, "DD-r²SCAN": 0.19, "HISS": 0.08, "r²SCAN": 0.15}, "emitted_light_eV": {"HSE06": 0.25, "DD-r²SCAN": 0.38, "HISS": 0.3, "r²SCAN": 0.28}, "its_width_at_0_K_eV": {"HSE06": 0.18, "DD-r²SCAN": 0.19, "HISS": 0.19, "r²SCAN": 0.17}, "absorbed_light_that_frees_the_carrier_eV": {"HSE06": 0.83, "DD-r²SCAN": 0.89, "HISS": 1.03, "r²SCAN": 0.63}, "direct_multiphonon_cross_section_at_300_K_cm²": {"HSE06": 3.5e-16, "DD-r²SCAN": 6.6e-17, "HISS": 2.4e-16, "r²SCAN": 1.6e-16}, "its_range_among_the_hybrids_in_decades": 0.7, "in_HSE06": {"coupling_eV_per_u½Å": 0.0044, "coupling_taken_at": "Ga_Si–Ga_Si(-1)", "Sommerfeld_factor_at_300_K": 1.0, "coefficient_at_300_K_cm³_per_s": 7.2e-09, "cross_section_cm²": {"150 K": 1.9e-16, "450 K": 3.9e-16}, "its_activation_energy_near_300_K_eV": 0.01}}, "hole_capture": {"reaction": "Ga_Si–Ga_Si(-1) + h⁺ → Ga_Si–Ga_Si(0)", "centre": "attractive", "energy_released_eV": {"HSE06": 0.55, "DD-r²SCAN": 0.45, "HISS": 0.71, "r²SCAN": 0.27}, "barrier_rests_on_an_extended_curve_in": "HSE06, DD-r²SCAN, HISS and r²SCAN", "barrier_on_the_curves_eV": {"HSE06": 0.23, "DD-r²SCAN": "0.1 to over 2.5, by where the extension begins", "HISS": "0.3 to 0.5, by where the extension begins", "r²SCAN": "0.1 to over 2.5, by where the extension begins"}, "Marcus's_barrier_eV": {"HSE06": 0.06, "DD-r²SCAN": 0.04, "HISS": 0.08, "r²SCAN": 0.01}, "emitted_light_eV": {"HSE06": 0.31, "DD-r²SCAN": 0.26, "HISS": 0.39, "r²SCAN": 0.14}, "its_width_at_0_K_eV": {"HSE06": 0.13, "DD-r²SCAN": 0.11, "HISS": 0.15, "r²SCAN": 0.09}, "absorbed_light_that_frees_the_carrier_eV": {"HSE06": 0.89, "DD-r²SCAN": 0.77, "HISS": 1.12, "r²SCAN": 0.5}, "doubts_on_the_cross_section": "An attractive centre often captures much faster through its hydrogen-like states.", "direct_multiphonon_cross_section_at_300_K_cm²": {"HSE06": 1.9e-15}, "in_HSE06": {"coupling_eV_per_u½Å": 0.026, "coupling_taken_at": "Ga_Si–Ga_Si(0)", "Sommerfeld_factor_at_300_K": 6.9, "coefficient_at_300_K_cm³_per_s": 2.9e-08, "cross_section_cm²": {"150 K": 5e-16, "450 K": 4.6e-15}, "its_activation_energy_near_300_K_eV": 0.06}}, "agreement_between_methods": {"the_level_lies": {"in the gap's lower half": "HSE06, DD-r²SCAN and r²SCAN", "in the gap's upper half": "HISS"}, "the_electron's_capture_is": {"inverted": "HSE06, DD-r²SCAN, HISS and r²SCAN"}, "the_hole's_capture_is": {"inverted": "HSE06, DD-r²SCAN, HISS and r²SCAN"}, "range_of_λ_among_the_hybrids_as_percent_of_its_mean": 36}, "atoms_in_HSE06": {"orbital_that_takes_the_carrier": "By Löwdin's projections at x = 0.5 and one k-point, which can make like atoms differ, it has 25% on Ga1 (mostly p) and 25% on Ga2 (mostly p), and 8% on the half of the atoms that is furthest from the defect.", "bonds_and_near_distances_that_change_most_Å_from_0_to_-1": ["Ga1–Ga2 3.055 → 2.604", "Si3–Si7 2.376 → 2.356", "Si8–Si2 2.376 → 2.356", "Si4–Si9 2.376 → 2.356", "Si10–Si1 2.376 → 2.356", "Si11–Si6 2.376 → 2.356"], "columns": "atom | place at x = 0, in Å from the defect's middle | move to x = 1, in Å | moments at x = 0 and 1, in μB", "nearest_atoms": ["Ga1 | -0.88 0.88 0.88 | 0.13 -0.13 -0.13 | 0.00 0.23", "Ga2 | 0.88 -0.88 -0.88 | -0.13 0.13 0.13 | 0.00 0.23", "Si1 | 2.07 0.79 -2.07 | -0.01 -0.04 0.01 | 0.00 0.03", "Si2 | -0.79 -2.07 -2.07 | 0.04 0.01 0.01 | 0.00 0.03", "Si3 | 2.07 -2.07 0.79 | -0.01 0.01 -0.04 | 0.00 0.03", "Si4 | 0.79 2.07 2.07 | -0.05 -0.01 -0.01 | 0.00 0.03", "Si5 | -2.07 -0.79 2.07 | 0.01 0.04 -0.01 | 0.00 0.03", "Si6 | -2.07 2.07 -0.79 | 0.01 -0.01 0.04 | 0.00 0.03", "Si7 | 3.40 -3.40 -0.66 | 0.00 0.00 0.00 | 0.00 0.03", "Si8 | 0.66 -3.40 -3.40 | 0.00 0.00 0.00 | 0.00 0.03", "Si9 | -0.66 3.40 3.40 | 0.00 0.00 0.00 | 0.00 0.03", "Si10 | 3.40 -0.66 -3.40 | 0.00 0.00 0.00 | 0.00 0.03", "Si11 | -3.40 3.40 0.66 | 0.00 0.00 0.00 | 0.00 0.03"]}, "curves_in_HSE06": {"columns": "x | Q in u½Å | the cell's energy in eV above its own minimum, of Ga_Si–Ga_Si(0) | of Ga_Si–Ga_Si(-1). Brackets mark a point that the curve leaves out, as one charge's electrons are changing their state there or before it, and a dash one that wasn't obtained.", "points": ["-3.16 | -8.79 | 2.597 | –", "-2.35 | -6.54 | 1.408 | –", "-1.58 | -4.39 | 0.614 | (1.393)", "-0.79 | -2.19 | 0.145 | (0.848)", "0.00 | 0.00 | 0.000 | 0.339", "0.25 | 0.70 | 0.015 | 0.206", "0.50 | 1.39 | 0.059 | 0.099", "0.75 | 2.09 | 0.134 | 0.027", "1.00 | 2.78 | 0.242 | 0.000", "1.58 | 4.40 | (0.680) | 0.205", "1.95 | 5.44 | (1.135) | 0.667", "2.29 | 6.36 | (1.823) | 1.404", "2.65 | 7.38 | – | 2.890"]}, "host_crystal": {"primitive_cell_Å": ["0.0000 2.7221 -2.7221", "-2.7221 -2.7221 0.0000", "0.0000 2.7221 2.7221"], "supercell_matrix": [[-3, -6, -3], [-3, 0, 3], [-3, 0, -3]], "nearest_image_Å": 16.3, "means_over_directions_in_HSE06": {"optical_permittivity": 11.22, "static_permittivity": 11.2}, "masses_of_one_band_and_valley_in_HSE06": {"electron": {"density_of_states": 0.32, "harmonic_mean": 0.26}, "hole": {"density_of_states": 0.57, "harmonic_mean": 0.22}}}, "notes_on_the_results": {"notes_with_values_in_HSE06_unless_they_name_another_method": ["In DD-r²SCAN and r²SCAN the range of the hole's barrier includes an extension from a point at which two orbitals seem to mix, which tends to be too high."]}, "run_times": ["HSE06 relaxation and search for lower electronic states in our DFT code, 3 runs (216 atoms): 25 to 32 s each on one H100.", "HSE06 in our DFT code: both charges' relaxations, the points of both curves, and the searches for lower electronic states (216 atoms): 261 s on one H100.", "HSE06 relaxation of the perfect supercell, and band edges in the primitive cell, in our DFT code (216 atoms): 23 s on one H200.", "HSE06 electron–phonon couplings with the band edges in our DFT code (216 atoms): 227 s on one H100.", "DD-r²SCAN in our DFT code: both charges' relaxations, the points of both curves, and the searches for lower electronic states (216 atoms): 422 s on one H100.", "DD-r²SCAN relaxation of the perfect supercell, and band edges in the primitive cell, in our DFT code (216 atoms): 19 s on one H200.", "HISS in our DFT code: both charges' relaxations, the points of both curves, and the searches for lower electronic states (216 atoms): 287 s on one H100.", "HISS relaxation of the perfect supercell, and band edges in the primitive cell, in our DFT code (216 atoms): 29 s on one H100.", "r²SCAN in our DFT code: both charges' relaxations, the points of both curves, and the searches for lower electronic states (216 atoms): 2,649 s on 32 vCPUs (AMD EPYC 9755).", "r²SCAN relaxation of the perfect supercell, and band edges in the primitive cell, in our DFT code (216 atoms): 34 s on 32 vCPUs (AMD EPYC)."]}